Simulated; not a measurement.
{"formula": "SrMg2Ag4", "space_group": "I4/mmm", "property": "optical response and colour of a metal", "method": {"name": "r²SCAN", "program": "dft", "known_error": "In our tests on 21 metals, its reflectance near 633 nm missed the measured one by 4 percentage points in the median, but by 19 to 28 in copper, TiN and AuAl₂, and in an earlier test by 38 in VN."}, "notes": ["The spectrum is that of independent particles, without local fields or spin–orbit coupling. The free electrons' damping isn't calculated, but taken as 0.1 eV. The transitions between bands are smeared by 0.1 eV, and their lifetimes, which would smooth peaks and dips, are left out.", "A reflectance is a flat surface's at normal incidence, and the colour is that of its mirror reflection in daylight. They and ε are means over polarisations. The film is free-standing and has that mean ε, and the sunlight is AM1.5G. The sphere is far smaller than the wavelength, and a value for a range is a mean over photon energy.", "r²SCAN puts the filled d bands of Ag too high, so any transitions from them begin too low, in a true metal by some tenths of an eV.", "The lowest plasmon is taken as the first energy at which ε₁ rises through zero with an ε₂ under 2, or under 5 if that zero is sharp. The strongest peak of energy loss can lie far higher."], "structure": {"cell": {"a": 7.226, "c": 5.704}, "sites": [["Sr", "2a", 0, 0, 0], ["Mg", "4d", 0, 0.5, 0.25], ["Ag", "8h", 0.3064, 0.3064, 0]], "relaxed_in": "r²SCAN", "starting_structure": "a calculated one from the Alexandria database"}, "values": {"unscreened_plasma_energy_of_free_electrons_eV": 5.43, "least_unscreened_plasma_energy_over_polarisations_eV": 5.34, "polarisation_of_plasmon_and_onset": "none, as they are those of the mean ε", "lowest_plasmon_eV": 7.77, "interband_onset_eV": null, "reflectance_percent": {"450 nm": 69, "550 nm": 77, "633 nm": 81, "650 nm": 81}, "permittivity_at_633_nm": {"ε1": -17, "ε2": 9.6}, "interband_ε2": {"0.5 eV": 37, "0.75 eV": 43, "1 eV": 46, "1.25 eV": 44, "1.5 eV": 27, "2 eV": 8.9, "3 eV": 4.9, "5 eV": 3.6}, "plasmonic_quality_−ε1/ε2_at_633_nm": 1.8, "colour_CIELAB": {"L*": 90, "a*": 0, "b*": 7, "C*": 7}, "sunlight_absorbed_by_an_opaque_piece_percent": 23, "daylight_through_a_10_nm_film_percent": 38, "width_of_hyperbolic_range_eV": 0.0, "absorption_of_a_small_sphere_in_water_um2_per_um3": {"400 to 700 nm": 25, "700 to 1350 nm": 2.7}, "mean_interband_ε2_from_800_to_2500_nm": 42}, "ground_state": {"method": "r²SCAN", "program": "dft", "energy_above_hull_meV_per_atom": 17, "magnetic_order": "none"}, "notes_on_the_results": {"notes": ["The free electrons' plasma energy is 5.43 eV (5.3 across c and 5.6 along c). With the transitions between bands, the lowest plasmon lies at 7.77 eV, where the mean ε₁ rises through zero and ε₂, with the free electrons' part, is 1.4. By axis, the lowest plasmons are: 7.74 eV across c and 7.81 eV (a zero at 4.32 eV is too damped) along c.", "Up to 8 eV, the mean ε₂ of the transitions between bands has local peaks of 49 at 1.1 eV and 3.7 at 4.7 eV. It is already over 1 at 0.3 eV, the lowest energy that is looked at, so no onset is given. A clear window, in which it stays under 1 just above the plasmon, is looked for only where the plasmon lies under 5 eV.", "At 633 nm, depending on the polarisation, it reflects 79% across c and 84% along c, a contrast of 6 points by the unrounded values.", "Between 0.5 and 5 eV, a small sphere of it in water absorbs with its most prominent peak at 3.77 eV, where its cross-section for each volume is 147 μm² per μm³ and ε is −2.9 + 1.9i for the polarisation that absorbs most. The sphere's plasmon needs ε₁ near −3.5 and a small ε₂.", "From 4.32 eV to 4.39 eV, ε₁ is negative for one polarisation and positive for another, and that is the widest of several such stretches. But to count as hyperbolic it has to be larger in size than ε₂ in both, and no such range is 0.05 eV wide. Within that stretch it comes nearest at 4.36 eV, where ε is −1.1 + 3.4i across c and 0.04 + 2.7i along c."]}, "run_times": {"this_property": ["r²SCAN single point with independent-particle optics (7 atoms, 8×8×8 k-mesh, 48 empty bands): 12 min on 4 vCPUs (AMD EPYC)."]}}